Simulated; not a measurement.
{"material": "BaGe on 6H-SiC(000-1)", "family": "contacts to silicon carbide", "design": {"semiconductor": "6H-SiC", "face": "(000-1)", "contact": "BaGe"}, "name": "BaGe on 6H-SiC(000-1)", "semiconductor": "6H-SiC", "semiconductor_face": "(000-1)", "contact": "BaGe", "contact_structure": "relaxed from COD 2311050", "contact_space_group": "Cmcm", "spin": "none, so any magnetic order is left out", "terminating_element": null, "segregated_element": null, "method": "Periodic cells of alternating semiconductor and contact, each with two interfaces and its own orientation of the contact, which takes the strain. The learned potential PET-MAD chose each cell's endings and arrangement. Our DFT code then relaxed all but the semiconductor's middle in r²SCAN (PAW, 480 eV). A barrier joins r²SCAN's Fermi level to the bulk's HSE06 band edges through the electrostatic potential in that middle, with spin–orbit coupling in the valence edge. It is the named face's, and the interface energy is the mean of that face's and the opposite one's. The interface energy is against the bulk semiconductor and the strained contact, whose strain energy is the learned potential's, at the chemical potentials given, which are in the middle of any range that is left free, and against the pure element for any added atoms. That with no reservoir has each cell at the potentials that favour it least, of those that the two crystals allow. A relaxation has settled once its forces are under 0.12 eV/Å and the next step promises under 0.03 eV, or once they are under 0.35 eV/Å and two steps have gained under 0.03 eV.", "check_against_measurements": {"summary": "This method failed its comparison with measurements on such contacts. Against 8 published barriers of cleanly laid or reacted contacts on bare 6H-SiC, it was 0.39 eV off (root mean square), and 0.18 eV too high on average. Seven more, on oxygen-covered 3C-SiC, were 0.71 eV too low. Over all 15, the difference between two contacts was 0.51 eV off, which is worse than the 0.41 eV of predicting none, and had the right sign in only 12 of 23 pairs that differ by 0.2 eV or more. Most compounds, and interface energies, are unchecked. The calculated gaps are 0.11 to 0.14 eV under the measured ones in Hara's thesis (Kyoto University). So these values are this method's, and aren't known to be a real contact's.", "properties": {}}, "notes": ["on this polar face the barrier is rough, as the potential's slope in the semiconductor's middle is followed in a straight line to the face", "every interface is clean and at 0 K; the search lets the outer 3 to 4 Å of each crystal mix, which for a reactive metal can take up most or all of the contact, as that may be only 11 Å thick", "the search is short and can miss the lowest arrangement, and the barriers have no image lowering or band bending", "the k-mesh is shifted to leave out the zone's centre, so states at a band's very edge aren't sampled; a negative barrier means that the Fermi level lies in the band, and its size is rough", "VASP supplied the band edges' small steps from the k-mesh to the true extrema, and the spin–orbit shift", "the search could add or remove outer atoms, so the element that meets the contact needn't be the one that usually ends this face"], "caution": "Some of these results are doubtful; see the notes after them.", "electron_barrier_eV": 2.44, "hole_barrier_eV": 0.47, "hse06_band_gap_eV": 2.91, "interface_energy_J_per_m2": 1.85, "interface_energy_with_no_reservoir_J_per_m2": 2.37, "values_are": "means over the cells", "cells_without_a_result": 0, "barrier_standard_error_eV": 0.17, "barrier_standard_error_is": "from these cells' scatter", "chemical_potentials_against_the_elements_eV": {"Si": -0.36, "C": -0.36, "Ba": -0.72, "Ge": -0.72}, "cells": [{"contact_face": "(021)", "contact_strains_percent": [4.9, 3.7], "area_angstrom2": 41.0, "formula": "C45Ba9Ge6Si50", "electron_barrier_eV": 2.11, "hole_barrier_eV": 0.8, "interface_energy_J_per_m2": 1.66, "rough_electron_barrier_at_the_opposite_face_eV": 1.09, "k_mesh": [6, 4, 1], "largest_force_eV_per_angstrom": 0.055, "relaxation_settled": true, "thickest_mixed_layer_angstrom": 0.0, "contact_atoms": 15, "contact_atoms_over_3.6_angstrom_from_the_semiconductors": 9, "structure_from_the_learned_potential": {"lattice_angstrom": [[4.615, 2.664, 0.0], [-6.153, 5.329, 0.0], [2.393, -0.076, 38.945]], "species": ["Ge", "Ba", "Ba", "Si", "Si", "Si", "Si", "Si", "Si", "C", "C", "C", "C", "C", "Si", "Si", "Si", "Si", "Si", "C", "C", "C", "C", "C", "Si", "Si", "Si", "Si", "Si", "C", "C", "C", "C", "C", "Si", "Si", "Si", "Si", "Si", "C", "C", "C", "C", "C", "Si", "Si", "Si", "Si", "Si", "C", "C", "C", "C", "C", "Si", "Si", "Si", "Si", "Si", "C", "C", "C", "C", "C", "Si", "Si", "Si", "Si", "Si", "C", "C", "C", "C", "C", "Si", "Si", "Si", "Si", "Si", "C", "C", "C", "C", "C", "Si", "Si", "Si", "Si", "Si", "C", "C", "C", "C", "C", "Si", "Si", "Si", "Si", "Ba", "Ba", "Ba", "Ge", "Ge", "Ba", "Ba", "Ge", "Ge", "Ba", "Ba", "Ge"], "cartesian_positions_angstrom": [[3.239, 3.619, -14.719], [-4.15, 5.797, -13.339], [-0.098, 3.991, -13.292], [3.12, 3.576, -12.252], [-4.616, 4.375, -10.481], [-1.596, 4.486, -10.48], [-0.054, 1.745, -10.366], [1.614, 4.426, -10.339], [3.096, 1.852, -10.332], [-0.003, 3.56, -9.874], [-4.612, 6.216, -9.87], [-3.067, 3.538, -9.773], [-1.552, 6.243, -9.765], [3.086, 3.561, -9.6], [-0.005, 3.557, -7.901], [-4.615, 6.213, -7.899], [-3.075, 3.553, -7.881], [-1.539, 6.221, -7.877], [3.082, 3.557, -7.768], [-0.001, 5.325, -7.276], [-3.082, 5.332, -7.275], [1.523, 2.657, -7.254], [-1.533, 2.686, -7.24], [-6.133, 5.325, -7.238], [-3.079, 5.331, -5.36], [-1.536, 2.677, -5.342], [0.001, 5.327, -5.36], [0.012, -0.004, -5.341], [1.53, 2.66, -5.347], [1.542, 0.889, -4.719], [-3.08, 3.556, -4.727], [-1.538, 6.212, -4.727], [3.078, 3.554, -4.73], [0.002, 3.556, -4.719], [1.538, 0.888, -2.831], [-3.077, 3.553, -2.831], [-1.538, 6.217, -2.831], [3.077, 3.553, -2.831], [0.0, 3.553, -2.831], [0.0, 1.776, -2.204], [-4.615, 4.441, -2.204], [-3.077, 7.105, -2.204], [1.538, 4.441, -2.204], [-1.538, 4.441, -2.204], [0.0, 1.776, -0.317], [-4.615, 4.441, -0.317], [-3.077, 7.105, -0.317], [1.538, 4.441, -0.317], [-1.538, 4.441, -0.317], [-3.077, 5.329, 0.307], [-1.538, 2.664, 0.307], [0.0, 5.329, 0.307], [0.0, 0.0, 0.307], [1.538, 2.664, 0.307], [-3.077, 5.329, 2.2], [-1.538, 2.664, 2.2], [0.0, 5.329, 2.2], [0.0, 0.0, 2.2], [1.538, 2.664, 2.2], [0.0, 1.776, 2.831], [-4.615, 4.441, 2.831], [-3.077, 7.105, 2.831], [1.538, 4.441, 2.831], [-1.538, 4.441, 2.831], [-0.005, 1.772, 4.726], [-4.613, 4.442, 4.72], [-3.078, 7.107, 4.724], [1.54, 4.434, 4.724], [-1.536, 4.438, 4.721], [1.536, 0.89, 5.346], [-3.075, 3.548, 5.341], [-1.536, 6.216, 5.341], [3.073, 3.548, 5.365], [0.001, 3.548, 5.348], [-1.532, 6.22, 7.228], [-3.069, 3.545, 7.229], [1.529, 0.893, 7.24], [-0.0, 3.541, 7.243], [3.069, 3.545, 7.273], [-3.078, 5.328, 7.826], [0.004, 5.321, 7.848], [-6.145, 5.324, 7.862], [-1.534, 2.667, 7.867], [1.519, 2.655, 7.908], [-3.07, 5.319, 9.699], [-0.003, 5.325, 9.735], [-0.029, 0.018, 9.775], [-1.525, 2.623, 9.785], [1.557, 2.678, 9.852], [-1.544, 6.215, 10.321], [-3.074, 3.546, 10.324], [3.085, 3.548, 10.365], [-4.59, 6.176, 10.417], [-0.025, 3.585, 10.468], [-3.019, 3.708, 12.192], [-1.615, 6.052, 12.197], [-4.309, 5.799, 12.272], [-0.398, 3.976, 12.362], [2.961, 3.466, 13.088], [-4.32, 4.517, 15.118], [-0.032, 2.848, 15.66], [3.239, 2.402, 16.689], [-1.648, 5.443, 17.44], [1.7, 5.041, 18.698], [-4.901, 5.814, 18.804], [-1.599, 5.411, 20.098], [-0.313, 3.182, 20.831], [3.002, 2.775, 22.048], [-3.612, 3.566, 22.277], [-0.323, 3.178, 23.457]]}, "structure_relaxed_in_r2scan": {"lattice_angstrom": [[4.615, 2.664, 0.0], [-6.153, 5.329, 0.0], [2.307, -0.049, 38.912]], "species": ["Ge", "Ba", "Ba", "Si", "Si", "Si", "Si", "Si", "Si", "C", "C", "C", "C", "C", "Si", "Si", "Si", "Si", "Si", "C", "C", "C", "C", "C", "Si", "Si", "Si", "Si", "Si", "C", "C", "C", "C", "C", "Si", "Si", "Si", "Si", "Si", "C", "C", "C", "C", "C", "Si", "Si", "Si", "Si", "Si", "C", "C", "C", "C", "C", "Si", "Si", "Si", "Si", "Si", "C", "C", "C", "C", "C", "Si", "Si", "Si", "Si", "Si", "C", "C", "C", "C", "C", "Si", "Si", "Si", "Si", "Si", "C", "C", "C", "C", "C", "Si", "Si", "Si", "Si", "Si", "C", "C", "C", "C", "C", "Si", "Si", "Si", "Si", "Ba", "Ba", "Ba", "Ge", "Ge", "Ba", "Ba", "Ge", "Ge", "Ba", "Ba", "Ge"], "cartesian_positions_angstrom": [[3.291, 3.622, -14.726], [-3.939, 5.763, -13.273], [-0.018, 3.915, -13.212], [3.167, 3.572, -12.23], [-4.638, 4.355, -10.519], [-1.641, 4.504, -10.547], [-0.054, 1.747, -10.353], [1.619, 4.426, -10.323], [3.09, 1.86, -10.311], [-0.013, 3.567, -9.887], [-4.617, 6.213, -9.863], [-3.082, 3.531, -9.771], [-1.57, 6.242, -9.758], [3.082, 3.564, -9.58], [-0.011, 3.561, -7.913], [-4.619, 6.213, -7.901], [-3.081, 3.551, -7.89], [-1.547, 6.224, -7.883], [3.077, 3.558, -7.756], [-0.007, 5.326, -7.272], [-3.086, 5.33, -7.268], [1.516, 2.659, -7.25], [-1.538, 2.687, -7.235], [-6.14, 5.327, -7.228], [-3.083, 5.331, -5.361], [-1.538, 2.68, -5.344], [-0.004, 5.326, -5.362], [0.01, -0.003, -5.34], [1.524, 2.66, -5.348], [1.54, 0.889, -4.717], [-3.083, 3.556, -4.728], [-1.541, 6.213, -4.727], [3.073, 3.554, -4.731], [-0.001, 3.558, -4.718], [1.538, 0.888, -2.831], [-3.077, 3.553, -2.831], [-1.538, 6.217, -2.831], [3.077, 3.553, -2.831], [0.0, 3.553, -2.831], [0.0, 1.776, -2.204], [-4.615, 4.441, -2.204], [-3.077, 7.105, -2.204], [1.538, 4.441, -2.204], [-1.538, 4.441, -2.204], [0.0, 1.776, -0.317], [-4.615, 4.441, -0.317], [-3.077, 7.105, -0.317], [1.538, 4.441, -0.317], [-1.538, 4.441, -0.317], [-3.077, 5.329, 0.307], [-1.538, 2.664, 0.307], [0.0, 5.329, 0.307], [0.0, 0.0, 0.307], [1.538, 2.664, 0.307], [-3.077, 5.329, 2.2], [-1.538, 2.664, 2.2], [0.0, 5.329, 2.2], [0.0, 0.0, 2.2], [1.538, 2.664, 2.2], [0.0, 1.776, 2.831], [-4.615, 4.441, 2.831], [-3.077, 7.105, 2.831], [1.538, 4.441, 2.831], [-1.538, 4.441, 2.831], [-0.002, 1.773, 4.726], [-4.611, 4.442, 4.721], [-3.075, 7.106, 4.724], [1.542, 4.436, 4.723], [-1.533, 4.438, 4.722], [1.539, 0.891, 5.345], [-3.072, 3.548, 5.339], [-1.532, 6.217, 5.338], [3.075, 3.548, 5.361], [0.005, 3.549, 5.348], [-1.525, 6.22, 7.225], [-3.064, 3.544, 7.226], [1.532, 0.892, 7.238], [0.006, 3.542, 7.242], [3.077, 3.545, 7.268], [-3.07, 5.327, 7.816], [0.01, 5.322, 7.849], [-6.139, 5.321, 7.864], [-1.528, 2.668, 7.864], [1.526, 2.655, 7.904], [-3.061, 5.322, 9.681], [0.003, 5.331, 9.737], [-0.021, 0.012, 9.776], [-1.524, 2.624, 9.774], [1.566, 2.679, 9.844], [-1.539, 6.212, 10.329], [-3.069, 3.547, 10.327], [3.097, 3.55, 10.368], [-4.579, 6.176, 10.405], [-0.019, 3.587, 10.466], [-2.95, 3.785, 12.191], [-1.685, 6.025, 12.211], [-4.275, 5.832, 12.241], [-0.457, 3.937, 12.338], [2.921, 3.494, 13.054], [-4.396, 4.521, 15.047], [-0.079, 2.92, 15.606], [3.211, 2.408, 16.668], [-1.711, 5.491, 17.459], [1.684, 5.047, 18.666], [-4.938, 5.839, 18.793], [-1.596, 5.397, 20.086], [-0.329, 3.206, 20.828], [2.997, 2.766, 22.028], [-3.618, 3.589, 22.3], [-0.3, 3.143, 23.431]]}}, {"contact_face": "(010)", "contact_strains_percent": [4.9, -5.1], "area_angstrom2": 65.6, "formula": "C64Ba17Ge14Si71", "electron_barrier_eV": 2.52, "hole_barrier_eV": 0.39, "interface_energy_J_per_m2": 1.79, "rough_electron_barrier_at_the_opposite_face_eV": 0.54, "k_mesh": [6, 2, 1], "largest_force_eV_per_angstrom": 0.106, "relaxation_settled": true, "thickest_mixed_layer_angstrom": 0.0, "contact_atoms": 31, "contact_atoms_over_3.6_angstrom_from_the_semiconductors": 22, "structure_from_the_learned_potential": {"lattice_angstrom": [[4.615, 2.664, 0.0], [-6.153, 10.658, 0.0], [-3.642, 2.003, 38.42]], "species": ["Ba", "Ba", "Ba", "Ge", "Ge", "Si", "Si", "Si", "Si", "Si", "Si", "Si", "Si", "Si", "C", "C", "C", "C", "C", "C", "C", "C", "Si", "Si", "Si", "Si", "Si", "Si", "Si", "Si", "C", "C", "C", "C", "C", "C", "C", "C", "Si", "Si", "Si", "Si", "Si", "Si", "Si", "Si", "C", "C", "C", "C", "C", "C", "C", "C", "Si", "Si", "Si", "Si", "Si", "Si", "Si", "Si", "C", "C", "C", "C", "C", "C", "C", "C", "Si", "Si", "Si", "Si", "Si", "Si", "Si", "Si", "C", "C", "C", "C", "C", "C", "C", "C", "Si", "Si", "Si", "Si", "Si", "Si", "Si", "Si", "C", "C", "C", "C", "C", "C", "C", "C", "Si", "Si", "Si", "Si", "Si", "Si", "Si", "Si", "C", "C", "C", "C", "C", "C", "C", "C", "Si", "Si", "Si", "Si", "Si", "Si", "Si", "Si", "C", "C", "C", "C", "C", "C", "C", "C", "Si", "Si", "Si", "Si", "Si", "Si", "Ba", "Ba", "Ba", "Ba", "Ba", "Ge", "Ge", "Ge", "Ge", "Ge", "Ge", "Ba", "Ba", "Ba", "Ba", "Ba", "Ba", "Ge", "Ge", "Ge", "Ge", "Ge", "Ge", "Ba", "Ba", "Ba"], "cartesian_positions_angstrom": [[2.998, 4.705, -13.322], [0.85, 8.317, -13.29], [-1.399, 11.7, -13.247], [1.464, 1.702, -12.599], [-2.655, 8.577, -12.493], [-0.077, 5.317, -12.346], [2.957, 1.786, -10.484], [0.096, 1.785, -10.406], [1.435, 4.506, -10.415], [-1.608, 9.679, -10.433], [-0.007, 6.995, -10.407], [-4.549, 9.77, -10.388], [-3.036, 7.184, -10.356], [-1.481, 4.479, -10.359], [-1.57, 11.534, -9.969], [3.062, 3.592, -9.933], [0.008, 8.86, -9.919], [1.57, 6.246, -9.744], [-4.61, 11.514, -9.685], [0.007, 3.536, -9.712], [-1.557, 6.236, -9.701], [-3.094, 8.891, -9.621], [3.07, 3.568, -7.929], [-1.554, 11.544, -7.928], [0.001, 8.873, -7.91], [1.553, 6.228, -7.854], [-4.61, 11.542, -7.827], [0.005, 3.549, -7.84], [-1.539, 6.223, -7.829], [-3.078, 8.887, -7.785], [4.597, 2.657, -7.294], [-0.026, 10.65, -7.28], [1.554, 2.671, -7.261], [3.081, 5.322, -7.252], [1.53, 8.003, -7.248], [0.009, 5.333, -7.248], [-3.068, 10.67, -7.235], [-1.524, 7.999, -7.239], [-4.627, 7.99, -5.356], [-3.071, 10.666, -5.339], [-3.08, 5.334, -5.345], [-1.529, 7.995, -5.34], [-1.535, 2.66, -5.349], [0.005, 5.33, -5.346], [-0.008, -0.004, -5.365], [1.546, 2.67, -5.353], [-1.537, 11.55, -4.721], [1.533, 0.889, -4.734], [0.0, 8.886, -4.717], [-3.08, 8.88, -4.733], [1.542, 6.219, -4.723], [-1.537, 6.217, -4.723], [3.08, 3.551, -4.723], [0.003, 3.552, -4.726], [-1.538, 11.546, -2.831], [1.538, 0.888, -2.831], [0.0, 8.882, -2.831], [-3.077, 8.882, -2.831], [1.538, 6.217, -2.831], [-1.538, 6.217, -2.831], [3.077, 3.553, -2.831], [0.0, 3.553, -2.831], [-3.077, 12.434, -2.204], [0.0, 1.776, -2.204], [-1.538, 9.77, -2.204], [-4.615, 9.77, -2.204], [0.0, 7.105, -2.204], [-3.077, 7.105, -2.204], [1.538, 4.441, -2.204], [-1.538, 4.441, -2.204], [-3.077, 12.434, -0.317], [0.0, 1.776, -0.317], [-1.538, 9.77, -0.317], [-4.615, 9.77, -0.317], [0.0, 7.105, -0.317], [-3.077, 7.105, -0.317], [1.538, 4.441, -0.317], [-1.538, 4.441, -0.317], [-4.615, 7.993, 0.307], [-3.077, 10.658, 0.307], [-3.077, 5.329, 0.307], [-1.538, 7.993, 0.307], [-1.538, 2.664, 0.307], [0.0, 5.329, 0.307], [0.0, 0.0, 0.307], [1.538, 2.664, 0.307], [-4.615, 7.993, 2.2], [-3.077, 10.658, 2.2], [-3.077, 5.329, 2.2], [-1.538, 7.993, 2.2], [-1.538, 2.664, 2.2], [0.0, 5.329, 2.2], [0.0, 0.0, 2.2], [1.538, 2.664, 2.2], [-3.077, 12.434, 2.831], [0.0, 1.776, 2.831], [-1.538, 9.77, 2.831], [-4.615, 9.77, 2.831], [0.0, 7.105, 2.831], [-3.077, 7.105, 2.831], [1.538, 4.441, 2.831], [-1.538, 4.441, 2.831], [-3.071, 12.436, 4.72], [0.003, 1.773, 4.726], [-1.537, 9.765, 4.726], [-4.615, 9.77, 4.726], [-0.001, 7.103, 4.732], [-3.076, 7.095, 4.736], [1.537, 4.441, 4.726], [-1.545, 4.444, 4.736], [-1.536, 11.538, 5.328], [1.55, 0.892, 5.341], [-0.007, 8.877, 5.35], [-3.076, 8.874, 5.354], [1.533, 6.21, 5.348], [-1.53, 6.22, 5.374], [3.073, 3.555, 5.328], [-0.005, 3.552, 5.353], [-0.008, 3.551, 7.25], [-3.08, 8.871, 7.251], [-1.535, 11.591, 7.235], [3.119, 3.529, 7.236], [1.508, 0.868, 7.259], [1.532, 6.256, 7.267], [0.033, 8.853, 7.268], [-1.568, 6.196, 7.31], [0.003, -0.001, 7.802], [-3.08, 5.324, 7.848], [-3.068, 10.655, 7.831], [1.542, 2.669, 7.833], [-0.012, 10.653, 7.844], [3.069, 5.318, 7.842], [0.004, 5.319, 7.898], [-1.543, 7.997, 7.901], [-2.728, 10.535, 9.676], [1.605, 3.022, 9.679], [2.81, 5.148, 9.712], [-0.284, 10.505, 9.715], [0.377, 5.122, 9.774], [-1.53, 8.416, 9.776], [-5.949, 10.767, 10.598], [-2.901, 5.419, 10.59], [1.154, 3.328, 12.782], [-2.68, 9.965, 12.773], [-0.702, 6.688, 13.108], [-4.041, 7.045, 14.063], [0.012, -0.007, 13.982], [-2.06, 3.619, 14.063], [-3.047, 5.337, 15.703], [-5.093, 8.884, 15.548], [-0.999, 1.785, 15.546], [-1.781, 8.464, 16.425], [2.334, 1.329, 16.254], [0.297, 4.862, 16.421], [-3.041, 5.321, 19.174], [-5.09, 8.867, 19.128], [-0.986, 1.748, 19.111], [-1.759, 8.428, 20.007], [2.345, 1.309, 19.969], [0.293, 4.864, 19.987], [-0.722, 6.655, 21.592], [-2.774, 10.2, 21.599], [1.308, 3.079, 21.579], [-4.006, 7.104, 22.491], [0.009, -0.027, 22.397], [-2.025, 3.519, 22.405]]}, "structure_relaxed_in_r2scan": {"lattice_angstrom": [[4.615, 2.664, 0.0], [-6.153, 10.658, 0.0], [-3.624, 1.989, 38.429]], "species": ["Ba", "Ba", "Ba", "Ge", "Ge", "Si", "Si", "Si", "Si", "Si", "Si", "Si", "Si", "Si", "C", "C", "C", "C", "C", "C", "C", "C", "Si", "Si", "Si", "Si", "Si", "Si", "Si", "Si", "C", "C", "C", "C", "C", "C", "C", "C", "Si", "Si", "Si", "Si", "Si", "Si", "Si", "Si", "C", "C", "C", "C", "C", "C", "C", "C", "Si", "Si", "Si", "Si", "Si", "Si", "Si", "Si", "C", "C", "C", "C", "C", "C", "C", "C", "Si", "Si", "Si", "Si", "Si", "Si", "Si", "Si", "C", "C", "C", "C", "C", "C", "C", "C", "Si", "Si", "Si", "Si", "Si", "Si", "Si", "Si", "C", "C", "C", "C", "C", "C", "C", "C", "Si", "Si", "Si", "Si", "Si", "Si", "Si", "Si", "C", "C", "C", "C", "C", "C", "C", "C", "Si", "Si", "Si", "Si", "Si", "Si", "Si", "Si", "C", "C", "C", "C", "C", "C", "C", "C", "Si", "Si", "Si", "Si", "Si", "Si", "Ba", "Ba", "Ba", "Ba", "Ba", "Ge", "Ge", "Ge", "Ge", "Ge", "Ge", "Ba", "Ba", "Ba", "Ba", "Ba", "Ba", "Ge", "Ge", "Ge", "Ge", "Ge", "Ge", "Ba", "Ba", "Ba"], "cartesian_positions_angstrom": [[2.996, 4.655, -13.329], [0.859, 8.289, -13.318], [-1.326, 11.691, -13.205], [1.481, 1.616, -12.568], [-2.519, 8.48, -12.548], [-0.022, 5.318, -12.332], [2.961, 1.77, -10.467], [0.103, 1.775, -10.393], [1.443, 4.49, -10.416], [-1.606, 9.673, -10.453], [-0.002, 6.99, -10.41], [-4.556, 9.796, -10.427], [-3.028, 7.184, -10.38], [-1.475, 4.477, -10.364], [-1.567, 11.53, -9.956], [3.071, 3.581, -9.918], [0.017, 8.854, -9.916], [1.58, 6.235, -9.74], [-4.608, 11.521, -9.653], [0.004, 3.526, -9.704], [-1.555, 6.23, -9.7], [-3.097, 8.889, -9.646], [3.073, 3.569, -7.923], [-1.551, 11.539, -7.941], [0.01, 8.866, -7.916], [1.56, 6.222, -7.852], [-4.608, 11.538, -7.819], [0.01, 3.543, -7.838], [-1.545, 6.221, -7.833], [-3.083, 8.884, -7.815], [4.597, 2.654, -7.286], [-0.022, 10.645, -7.286], [1.557, 2.671, -7.248], [3.087, 5.322, -7.245], [1.532, 7.993, -7.239], [0.008, 5.33, -7.248], [-3.064, 10.659, -7.236], [-1.526, 8.0, -7.247], [-4.632, 7.986, -5.362], [-3.07, 10.661, -5.346], [-3.083, 5.33, -5.341], [-1.531, 7.991, -5.348], [-1.533, 2.657, -5.348], [0.004, 5.331, -5.346], [-0.007, -0.009, -5.361], [1.55, 2.67, -5.349], [-1.54, 11.546, -4.723], [1.536, 0.888, -4.736], [-0.004, 8.882, -4.722], [-3.083, 8.876, -4.74], [1.545, 6.213, -4.725], [-1.538, 6.214, -4.726], [3.084, 3.551, -4.722], [0.006, 3.551, -4.729], [-1.538, 11.546, -2.831], [1.538, 0.888, -2.831], [0.0, 8.882, -2.831], [-3.077, 8.882, -2.831], [1.538, 6.217, -2.831], [-1.538, 6.217, -2.831], [3.077, 3.553, -2.831], [0.0, 3.553, -2.831], [-3.077, 12.434, -2.204], [0.0, 1.776, -2.204], [-1.538, 9.77, -2.204], [-4.615, 9.77, -2.204], [0.0, 7.105, -2.204], [-3.077, 7.105, -2.204], [1.538, 4.441, -2.204], [-1.538, 4.441, -2.204], [-3.077, 12.434, -0.317], [0.0, 1.776, -0.317], [-1.538, 9.77, -0.317], [-4.615, 9.77, -0.317], [0.0, 7.105, -0.317], [-3.077, 7.105, -0.317], [1.538, 4.441, -0.317], [-1.538, 4.441, -0.317], [-4.615, 7.993, 0.307], [-3.077, 10.658, 0.307], [-3.077, 5.329, 0.307], [-1.538, 7.993, 0.307], [-1.538, 2.664, 0.307], [0.0, 5.329, 0.307], [0.0, 0.0, 0.307], [1.538, 2.664, 0.307], [-4.615, 7.993, 2.2], [-3.077, 10.658, 2.2], [-3.077, 5.329, 2.2], [-1.538, 7.993, 2.2], [-1.538, 2.664, 2.2], [0.0, 5.329, 2.2], [0.0, 0.0, 2.2], [1.538, 2.664, 2.2], [-3.077, 12.434, 2.831], [0.0, 1.776, 2.831], [-1.538, 9.77, 2.831], [-4.615, 9.77, 2.831], [0.0, 7.105, 2.831], [-3.077, 7.105, 2.831], [1.538, 4.441, 2.831], [-1.538, 4.441, 2.831], [-3.073, 12.436, 4.717], [0.002, 1.772, 4.727], [-1.53, 9.765, 4.722], [-4.616, 9.773, 4.727], [-0.004, 7.103, 4.728], [-3.072, 7.096, 4.737], [1.539, 4.45, 4.722], [-1.544, 4.45, 4.737], [-1.54, 11.538, 5.321], [1.551, 0.894, 5.347], [-0.004, 8.874, 5.346], [-3.072, 8.879, 5.345], [1.53, 6.218, 5.346], [-1.529, 6.223, 5.378], [3.069, 3.554, 5.321], [-0.0, 3.557, 5.344], [-0.001, 3.558, 7.237], [-3.071, 8.879, 7.238], [-1.536, 11.597, 7.213], [3.122, 3.529, 7.213], [1.509, 0.872, 7.264], [1.538, 6.263, 7.25], [0.039, 8.859, 7.25], [-1.568, 6.2, 7.31], [-0.002, -0.001, 7.826], [-3.083, 5.326, 7.869], [-3.063, 10.663, 7.84], [1.549, 2.676, 7.84], [-0.01, 10.661, 7.811], [3.073, 5.318, 7.812], [0.01, 5.329, 7.901], [-1.533, 8.002, 7.902], [-2.72, 10.574, 9.682], [1.644, 3.016, 9.682], [2.796, 5.161, 9.664], [-0.286, 10.5, 9.663], [0.377, 5.187, 9.781], [-1.472, 8.39, 9.78], [-5.855, 10.83, 10.605], [-2.83, 5.471, 10.629], [1.233, 3.32, 12.846], [-2.648, 10.044, 12.841], [-0.65, 6.712, 13.133], [-3.993, 7.084, 14.089], [0.063, 0.021, 14.021], [-2.001, 3.632, 14.092], [-3.01, 5.351, 15.712], [-5.053, 8.906, 15.58], [-0.951, 1.805, 15.582], [-1.735, 8.484, 16.448], [2.375, 1.352, 16.308], [0.341, 4.884, 16.454], [-3.017, 5.342, 19.17], [-5.067, 8.891, 19.133], [-0.96, 1.775, 19.136], [-1.737, 8.444, 20.029], [2.365, 1.336, 20.007], [0.317, 4.886, 20.035], [-0.7, 6.681, 21.588], [-2.751, 10.225, 21.576], [1.335, 3.101, 21.587], [-4.007, 7.138, 22.455], [0.036, -0.004, 22.392], [-2.002, 3.54, 22.399]]}}, {"contact_face": "(001)", "contact_strains_percent": [4.9, 2.1], "area_angstrom2": 65.6, "formula": "C64Ba17Ge16Si67", "electron_barrier_eV": 2.68, "hole_barrier_eV": 0.23, "interface_energy_J_per_m2": 2.1, "rough_electron_barrier_at_the_opposite_face_eV": 0.66, "k_mesh": [6, 2, 1], "largest_force_eV_per_angstrom": 0.119, "relaxation_settled": true, "thickest_mixed_layer_angstrom": 0.0, "contact_atoms": 33, "contact_atoms_over_3.6_angstrom_from_the_semiconductors": 23, "structure_from_the_learned_potential": {"lattice_angstrom": [[4.615, 2.664, 0.0], [-6.153, 10.658, 0.0], [-0.314, -2.09, 38.874]], "species": ["Ge", "Ge", "Ba", "Ba", "Ba", "Ba", "Ge", "Ge", "Si", "Si", "Si", "Si", "Si", "Si", "Si", "Si", "C", "C", "C", "C", "C", "C", "C", "C", "Si", "Si", "Si", "Si", "Si", "Si", "Si", "Si", "C", "C", "C", "C", "C", "C", "C", "C", "Si", "Si", "Si", "Si", "Si", "Si", "Si", "Si", "C", "C", "C", "C", "C", "C", "C", "C", "Si", "Si", "Si", "Si", "Si", "Si", "Si", "Si", "C", "C", "C", "C", "C", "C", "C", "C", "Si", "Si", "Si", "Si", "Si", "Si", "Si", "Si", "C", "C", "C", "C", "C", "C", "C", "C", "Si", "Si", "Si", "Si", "Si", "Si", "Si", "Si", "C", "C", "C", "C", "C", "C", "C", "C", "Si", "Si", "Si", "Si", "Si", "Si", "Si", "Si", "C", "C", "C", "C", "C", "C", "C", "C", "Si", "Si", "Si", "Si", "Si", "Si", "Si", "Si", "C", "C", "C", "C", "C", "C", "C", "C", "Si", "Si", "Si", "Ba", "Ba", "Ba", "Ge", "Ge", "Ba", "Ge", "Ge", "Ba", "Ge", "Ge", "Ba", "Ba", "Ba", "Ba", "Ge", "Ge", "Ge", "Ge", "Ba", "Ba", "Ba", "Ba", "Ge", "Ge"], "cartesian_positions_angstrom": [[1.216, 7.974, -14.751], [1.729, 1.177, -14.743], [-2.577, 8.624, -14.108], [3.047, 4.764, -14.127], [-0.438, 5.572, -13.099], [-1.552, 11.867, -13.07], [1.393, 2.393, -12.479], [0.377, 8.757, -12.443], [-4.56, 9.804, -10.463], [-1.546, 4.368, -10.466], [1.525, 4.437, -10.423], [2.97, 1.813, -10.37], [-3.112, 7.065, -10.369], [-1.53, 9.742, -10.408], [0.062, 1.774, -10.378], [0.022, 7.202, -10.324], [-1.56, 11.566, -9.884], [-1.524, 6.21, -9.857], [-3.069, 8.853, -9.789], [1.519, 6.224, -9.78], [3.085, 3.588, -9.789], [0.007, 3.545, -9.756], [-4.616, 11.52, -9.684], [-0.022, 8.922, -9.651], [-1.545, 11.556, -7.914], [-1.532, 6.212, -7.896], [-3.072, 8.875, -7.876], [1.534, 6.214, -7.874], [3.08, 3.563, -7.872], [0.006, 3.552, -7.869], [-4.613, 11.538, -7.833], [-0.007, 8.896, -7.802], [-3.062, 10.65, -7.265], [-0.004, 5.33, -7.262], [-3.067, 5.33, -7.259], [-1.547, 13.318, -7.256], [-4.625, 8.019, -7.255], [3.076, 5.335, -7.258], [-1.545, 7.981, -7.247], [1.546, 2.669, -7.25], [-4.619, 8.006, -5.348], [-3.067, 10.657, -5.355], [-3.069, 5.328, -5.35], [-1.543, 7.987, -5.345], [-1.538, 2.666, -5.352], [0.0, 5.33, -5.354], [-0.004, -0.003, -5.351], [1.542, 2.668, -5.349], [-1.539, 11.548, -4.719], [1.54, 0.886, -4.73], [0.001, 8.884, -4.732], [-3.076, 8.883, -4.723], [1.538, 6.217, -4.726], [-1.536, 6.215, -4.72], [3.078, 3.555, -4.722], [0.0, 3.554, -4.726], [-1.538, 11.546, -2.831], [1.538, 0.888, -2.831], [0.0, 8.882, -2.831], [-3.077, 8.882, -2.831], [1.538, 6.217, -2.831], [-1.538, 6.217, -2.831], [3.077, 3.553, -2.831], [0.0, 3.553, -2.831], [-3.077, 12.434, -2.204], [0.0, 1.776, -2.204], [-1.538, 9.77, -2.204], [-4.615, 9.77, -2.204], [0.0, 7.105, -2.204], [-3.077, 7.105, -2.204], [1.538, 4.441, -2.204], [-1.538, 4.441, -2.204], [-3.077, 12.434, -0.317], [0.0, 1.776, -0.317], [-1.538, 9.77, -0.317], [-4.615, 9.77, -0.317], [0.0, 7.105, -0.317], [-3.077, 7.105, -0.317], [1.538, 4.441, -0.317], [-1.538, 4.441, -0.317], [-4.615, 7.993, 0.307], [-3.077, 10.658, 0.307], [-3.077, 5.329, 0.307], [-1.538, 7.993, 0.307], [-1.538, 2.664, 0.307], [0.0, 5.329, 0.307], [0.0, 0.0, 0.307], [1.538, 2.664, 0.307], [-4.615, 7.993, 2.2], [-3.077, 10.658, 2.2], [-3.077, 5.329, 2.2], [-1.538, 7.993, 2.2], [-1.538, 2.664, 2.2], [0.0, 5.329, 2.2], [0.0, 0.0, 2.2], [1.538, 2.664, 2.2], [-3.077, 12.434, 2.831], [0.0, 1.776, 2.831], [-1.538, 9.77, 2.831], [-4.615, 9.77, 2.831], [0.0, 7.105, 2.831], [-3.077, 7.105, 2.831], [1.538, 4.441, 2.831], [-1.538, 4.441, 2.831], [-3.082, 12.446, 4.725], [-0.009, 1.776, 4.743], [-1.536, 9.768, 4.715], [-4.613, 9.774, 4.725], [0.013, 7.093, 4.73], [-3.067, 7.099, 4.73], [1.53, 4.434, 4.747], [-1.54, 4.432, 4.748], [-1.54, 11.538, 5.316], [1.549, 0.883, 5.335], [-0.007, 8.882, 5.322], [-3.068, 8.882, 5.358], [1.539, 6.204, 5.355], [-1.528, 6.23, 5.349], [3.066, 3.552, 5.351], [-0.008, 3.544, 5.359], [-1.534, 11.605, 7.205], [-3.054, 8.897, 7.255], [0.05, 8.859, 7.215], [1.507, 0.918, 7.261], [3.065, 3.529, 7.309], [-0.04, 3.524, 7.318], [-1.514, 6.174, 7.281], [1.522, 6.211, 7.318], [0.007, -0.01, 7.797], [-4.607, 8.004, 7.788], [-3.077, 5.339, 7.776], [1.515, 2.636, 7.89], [-3.056, 10.676, 7.877], [-0.017, 5.311, 7.908], [-1.518, 8.013, 7.914], [3.055, 5.306, 7.941], [-0.271, 10.538, 9.606], [-2.646, 10.772, 9.736], [-1.304, 8.43, 9.762], [1.42, 4.336, 9.994], [0.436, 0.672, 10.347], [-2.404, 5.485, 10.327], [-3.325, 8.764, 11.165], [0.264, 6.319, 12.244], [-2.087, 10.936, 13.315], [0.459, 0.984, 13.827], [-0.279, 7.694, 14.114], [-1.38, 4.01, 13.879], [0.495, 6.256, 16.052], [-4.863, 10.275, 15.818], [2.347, 3.04, 15.711], [-3.053, 7.149, 15.853], [-2.114, 10.817, 17.889], [-1.336, 4.128, 18.002], [-0.285, 7.656, 18.119], [0.502, 0.937, 17.986], [0.557, 6.227, 20.139], [-4.844, 10.184, 20.076], [2.429, 2.946, 20.17], [-2.98, 6.98, 20.246], [-2.063, 10.628, 22.067], [-1.194, 3.998, 22.09], [-0.209, 7.463, 22.355], [0.605, 0.814, 22.314]]}, "structure_relaxed_in_r2scan": {"lattice_angstrom": [[4.615, 2.664, 0.0], [-6.153, 10.658, 0.0], [-0.267, -2.129, 38.906]], "species": ["Ge", "Ge", "Ba", "Ba", "Ba", "Ba", "Ge", "Ge", "Si", "Si", "Si", "Si", "Si", "Si", "Si", "Si", "C", "C", "C", "C", "C", "C", "C", "C", "Si", "Si", "Si", "Si", "Si", "Si", "Si", "Si", "C", "C", "C", "C", "C", "C", "C", "C", "Si", "Si", "Si", "Si", "Si", "Si", "Si", "Si", "C", "C", "C", "C", "C", "C", "C", "C", "Si", "Si", "Si", "Si", "Si", "Si", "Si", "Si", "C", "C", "C", "C", "C", "C", "C", "C", "Si", "Si", "Si", "Si", "Si", "Si", "Si", "Si", "C", "C", "C", "C", "C", "C", "C", "C", "Si", "Si", "Si", "Si", "Si", "Si", "Si", "Si", "C", "C", "C", "C", "C", "C", "C", "C", "Si", "Si", "Si", "Si", "Si", "Si", "Si", "Si", "C", "C", "C", "C", "C", "C", "C", "C", "Si", "Si", "Si", "Si", "Si", "Si", "Si", "Si", "C", "C", "C", "C", "C", "C", "C", "C", "Si", "Si", "Si", "Ba", "Ba", "Ba", "Ge", "Ge", "Ba", "Ge", "Ge", "Ba", "Ge", "Ge", "Ba", "Ba", "Ba", "Ba", "Ge", "Ge", "Ge", "Ge", "Ba", "Ba", "Ba", "Ba", "Ge", "Ge"], "cartesian_positions_angstrom": [[1.13, 8.006, -14.778], [1.761, 1.281, -14.772], [-2.538, 8.66, -14.206], [2.972, 4.719, -14.222], [-0.43, 5.552, -13.031], [-1.535, 11.844, -13.028], [1.31, 2.377, -12.492], [0.381, 8.794, -12.45], [-4.528, 9.828, -10.48], [-1.565, 4.337, -10.47], [1.532, 4.421, -10.414], [2.973, 1.815, -10.393], [-3.111, 7.069, -10.375], [-1.52, 9.728, -10.4], [0.065, 1.778, -10.374], [0.018, 7.198, -10.318], [-1.543, 11.566, -9.918], [-1.528, 6.2, -9.86], [-3.062, 8.849, -9.782], [1.5, 6.209, -9.766], [3.097, 3.579, -9.792], [0.007, 3.537, -9.742], [-4.61, 11.533, -9.677], [-0.012, 8.915, -9.638], [-1.538, 11.554, -7.926], [-1.53, 6.209, -7.895], [-3.067, 8.87, -7.875], [1.528, 6.214, -7.865], [3.082, 3.56, -7.872], [0.001, 3.552, -7.86], [-4.608, 11.537, -7.83], [-0.01, 8.894, -7.796], [-3.055, 10.65, -7.265], [-0.004, 5.327, -7.253], [-3.069, 5.331, -7.256], [-1.543, 13.314, -7.26], [-4.621, 8.017, -7.254], [3.072, 5.331, -7.253], [-1.543, 7.977, -7.238], [1.545, 2.668, -7.244], [-4.622, 8.008, -5.348], [-3.065, 10.656, -5.355], [-3.069, 5.327, -5.348], [-1.544, 7.983, -5.341], [-1.539, 2.662, -5.349], [-0.004, 5.328, -5.351], [-0.004, -0.003, -5.353], [1.541, 2.667, -5.348], [-1.54, 11.552, -4.723], [1.541, 0.885, -4.737], [0.0, 8.884, -4.738], [-3.077, 8.882, -4.728], [1.537, 6.215, -4.73], [-1.537, 6.212, -4.72], [3.078, 3.553, -4.726], [-0.001, 3.552, -4.728], [-1.538, 11.546, -2.831], [1.538, 0.888, -2.831], [0.0, 8.882, -2.831], [-3.077, 8.882, -2.831], [1.538, 6.217, -2.831], [-1.538, 6.217, -2.831], [3.077, 3.553, -2.831], [0.0, 3.553, -2.831], [-3.077, 12.434, -2.204], [0.0, 1.776, -2.204], [-1.538, 9.77, -2.204], [-4.615, 9.77, -2.204], [0.0, 7.105, -2.204], [-3.077, 7.105, -2.204], [1.538, 4.441, -2.204], [-1.538, 4.441, -2.204], [-3.077, 12.434, -0.317], [0.0, 1.776, -0.317], [-1.538, 9.77, -0.317], [-4.615, 9.77, -0.317], [0.0, 7.105, -0.317], [-3.077, 7.105, -0.317], [1.538, 4.441, -0.317], [-1.538, 4.441, -0.317], [-4.615, 7.993, 0.307], [-3.077, 10.658, 0.307], [-3.077, 5.329, 0.307], [-1.538, 7.993, 0.307], [-1.538, 2.664, 0.307], [0.0, 5.329, 0.307], [0.0, 0.0, 0.307], [1.538, 2.664, 0.307], [-4.615, 7.993, 2.2], [-3.077, 10.658, 2.2], [-3.077, 5.329, 2.2], [-1.538, 7.993, 2.2], [-1.538, 2.664, 2.2], [0.0, 5.329, 2.2], [0.0, 0.0, 2.2], [1.538, 2.664, 2.2], [-3.077, 12.434, 2.831], [0.0, 1.776, 2.831], [-1.538, 9.77, 2.831], [-4.615, 9.77, 2.831], [0.0, 7.105, 2.831], [-3.077, 7.105, 2.831], [1.538, 4.441, 2.831], [-1.538, 4.441, 2.831], [-3.076, 12.439, 4.723], [-0.004, 1.771, 4.74], [-1.542, 9.762, 4.712], [-4.612, 9.769, 4.722], [0.01, 7.095, 4.722], [-3.07, 7.097, 4.725], [1.533, 4.429, 4.742], [-1.537, 4.431, 4.739], [-1.538, 11.531, 5.312], [1.554, 0.88, 5.337], [-0.01, 8.878, 5.319], [-3.074, 8.874, 5.357], [1.541, 6.204, 5.353], [-1.526, 6.226, 5.343], [3.071, 3.548, 5.358], [-0.007, 3.543, 5.363], [-1.534, 11.588, 7.189], [-3.058, 8.884, 7.251], [0.041, 8.862, 7.199], [1.521, 0.903, 7.246], [3.074, 3.52, 7.298], [-0.037, 3.518, 7.295], [-1.503, 6.188, 7.248], [1.528, 6.2, 7.29], [0.016, -0.026, 7.796], [-4.608, 7.991, 7.793], [-3.071, 5.341, 7.744], [1.519, 2.626, 7.887], [-3.05, 10.659, 7.871], [-0.016, 5.313, 7.896], [-1.516, 8.005, 7.912], [3.065, 5.305, 7.952], [-0.258, 10.52, 9.616], [-2.654, 10.786, 9.722], [-1.296, 8.391, 9.769], [1.41, 4.335, 9.95], [0.41, 0.733, 10.282], [-2.371, 5.38, 10.217], [-3.313, 8.774, 11.148], [0.108, 6.485, 12.174], [-1.935, 10.954, 13.141], [0.441, 1.039, 13.87], [-0.322, 7.779, 14.128], [-1.401, 4.058, 13.822], [0.469, 6.306, 16.017], [-4.916, 10.334, 15.811], [2.324, 3.093, 15.722], [-3.073, 7.207, 15.839], [-2.1, 10.797, 17.86], [-1.35, 4.165, 17.992], [-0.292, 7.656, 18.11], [0.509, 0.926, 17.988], [0.557, 6.242, 20.122], [-4.84, 10.2, 20.065], [2.42, 2.969, 20.186], [-2.982, 6.998, 20.27], [-2.034, 10.628, 22.074], [-1.198, 3.995, 22.071], [-0.2, 7.44, 22.36], [0.582, 0.781, 22.299]]}}], "notes_on_the_results": {"notes": ["at hole barriers under 0.48 eV the Fermi level is inside r²SCAN's own valence band, whose holes may hold the barrier up", "the search could add or remove atoms at the chemical potentials given, as if from a reservoir, and the interface energy includes what that gained; had the two crystals been their only source, with pure elements left over, the same cells would give 2.37 J/m², or less if those elements reacted in turn"]}, "run_times": ["structure search with the learned potential PET-MAD, 4 runs (110 to 166 atoms): 551 to 1,041 s each on 16 vCPUs (AMD EPYC).", "r²SCAN relaxation in our DFT code, 3 runs (110 to 166 atoms): 139 to 366 s each on 16 vCPUs (Intel Xeon).", "r²SCAN single point in our DFT code (110 atoms): 199 s on 16 vCPUs (Intel Xeon).", "r²SCAN single point in our DFT code, 2 runs (164 to 166 atoms): 97 to 185 s each on 16 vCPUs (Intel Xeon)."]}